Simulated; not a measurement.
{"formula": "MgFeAlO4", "space_group": "P4_122", "property": "surface energy and band edges", "of": {"face": "(1 0 0)", "termination": "half a plane of Fe, with 2 O at 0.18 Å beneath it as cut"}, "method": {"name": "r²SCAN+U (U = 2.5 eV on Fe) on a slab, with HSE06 for the band edges that are marked so", "program": "dft", "known_error": "Magnets with a gap are untested, and on ten faces of other crystals ionisation energies were on average 0.8 eV too low in r²SCAN and 0.4 eV off in HSE06, and up to 1.7 and 1.1 too low. No slab in those tests had a U."}, "notes": ["The slab was started in the crystal's magnetic order, and no other was tried at the face.", "The band edges are the crystal's own, and leave out the face's states in the gap.", "The moments are sizes, for each element's outermost atoms, however deep those lie. Each is within a sphere whose radius is about 0.4 of its atom's shortest bond, so a change in that bond at the face changes the value by that alone.", "The cut leaves half of one plane on each side, and a face that ends in a whole plane can have very different values.", "The cut breaks 12.4 Fe–O (2.03 to 2.04 Å) and 8.3 Mg–O (1.97 Å) bonds per nm², for the two new faces together.", "With a U, the d or f electrons at a face may have several states, and no other was sought.", "The slab is bare and stoichiometric. A learned potential (PET-OMat) chose its cut and starting positions, from which r²SCAN+U relaxed it, with its middle held. A reconstruction may have been missed.", "The remaining notes are on the crystal's structure and ground state.", "In our tests on oxides, the gap in r²SCAN with a U missed measured ones by 0.5 eV on average, and was about as often too wide as too narrow.", "r²SCAN+U can choose the wrong magnetic order, or give one to a crystal that really has none."], "caution": "Some of these results are doubtful; see the notes after them.", "values": {"surface_energy_J_per_m2": 1.73, "ionisation_energy_eV": 5.97, "electron_affinity_eV": 3.53, "ionisation_energy_hse06_eV": 6.65, "electron_affinity_hse06_eV": 3.21, "gap_at_face_eV": 2.29, "empty_surface_states_below_conduction_bottom_eV": 0.15, "tensile_surface_stress_averaged_over_directions_N_per_m": 0.6, "outer_atoms_move_out_from_slab_middle_A": {"Fe": -0.24}, "moment_within_spheres_of_topmost_atoms_μB": {"Fe": 3.63}, "their_moment_within_spheres_in_the_crystal_μB": {"Fe": 4.02}}, "structure": {"cell": {"a": 5.864, "c": 8.246}, "sites": [["Mg", "4c", 0.2512, 0.2512, 0.375], ["Fe", "4a", 0, 0.2577, 0], ["Al", "4b", 0.5, 0.2581, 0], ["O", "8d", 0.0314, 0.2625, 0.7539], ["O", "8d", 0.2622, 0.4819, 0.9819]], "relaxed_in": "r²SCAN+U (U = 2.5 eV on Fe)", "starting_structure": "a calculated one from the Open Quantum Materials Database", "slab": {"atoms": 168, "thickness_A": 17.6, "surface_cell": {"a": 8.25, "b": 11.73, "gamma": 90.0}}}, "ground_state": {"method": "r²SCAN+U", "program": "dft", "energy_above_hull_meV_per_atom": 26, "magnetic_order": "antiferromagnetic"}, "notes_on_the_results": {"notes": ["Relaxing forms new Al–O bonds of 1.92 Å.", "It moves O atoms by up to 2.8 Å, so the values are of a face that has rearranged, and may no longer end as it was cut."]}, "run_times": {"this_property": ["The learned potential PET-OMat, first guess at the structure, which DFT may not use (56 atoms): 10 s on 4 vCPUs (AMD EPYC).", "The learned potential PET-OMat, screening and relaxations of candidate slabs, 6 runs: from 9 s (at most 96 atoms) to 6.3 min (at most 200 atoms, 6 faces) on 16 vCPUs, summing to 14 min.", "r²SCAN+U relaxation in a fixed cell, 6 runs (4 k-points, spin-polarised, cell with vacuum): from 98 s (112 atoms, 5 steps) to 3.7 min (168 atoms, 4 steps) on 16 vCPUs (Intel Xeon), summing to 15 min.", "r²SCAN+U single point, 12 runs (spin-polarised): from 11 s (56 atoms, 3×3×3 k-mesh) to 6.0 min (168 atoms, 9 k-points, cell with vacuum) on 16 vCPUs, summing to 23 min.", "r²SCAN+U single point with band energies, 4 runs (spin-polarised): from 19 s (56 atoms, 3×3×3 k-mesh, bands at 1 k-point) to 12 min (168 atoms, 9 k-points, bands at 20 k-points, cell with vacuum) on 16 vCPUs (Intel Xeon), summing to 26 min.", "HSE06 single point with band energies (56 atoms, 3×3×3 k-mesh, bands at 2 k-points, spin-polarised): 2.1 min on 32 vCPUs (Intel Xeon).", "HSE06 single point, 3 runs (112 atoms, 4 k-points, spin-polarised, cell with vacuum): 6.8 to 16 min each on 16 vCPUs (Intel Xeon), summing to 30 min.", "Together these used 30 vCPU-hours.", "These runs were for 3 cuts of its faces together."]}}